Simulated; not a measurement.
{"formula": "Al3TiN4", "space_group": "Pm-3m", "property": "dilute substitutional solute", "of": {"solute": "B", "on_the_site_of": "N"}, "method": {"name": "r²SCAN supercell, relaxed in a fixed cell and corrected for its strain", "program": "dft", "known_error": "In pure non-magnetic metals, plain r²SCAN missed 22 measured heats of solution by 0.13 eV on average and up to 0.5, 32 changes of volume by 0.6 Å³ and up to 3.8, with transition metals' the worst, and 18 bindings with a vacancy by 0.07 eV and up to 0.2, and all three heats at saturation were 0.3 to 0.7 eV too high; no compound was checked; no magnet was checked in this functional."}, "notes": ["No site between the atoms was calculated. Each relaxation kept its starting symmetry, so a lower form with less would have been missed. Zero-point motion and the entropy of vibrations are left out.", "An element's sites are numbered in the order in which the structure lists them."], "caution": "The crystal's structure or ground state is in some doubt; see the notes after the results.", "structure": {"cell": {"a": 4.109}, "sites": [["Al", "3c", 0, 0.5, 0.5], ["Ti", "1a", 0, 0, 0], ["N", "1b", 0.5, 0.5, 0.5], ["N", "3d", 0.5, 0, 0]], "relaxed_in": "r²SCAN", "starting_structure": "an ordered model of a disordered alloy, made by putting other elements into a structure from the Materials Project or the Crystallography Open Database and relaxing it with the learned potential PET-OMat"}, "values": {"replaces": "N", "site": ["N", "3d", 0.5, 0, 0], "heat_of_solution_from_its_element_eV": 0.44, "chemical_potential_of_the_replaced_atom_for_that_heat_from_its_element_eV": -2.84, "heat_of_solution_at_saturation_eV": 1.59, "change_of_volume_Å3_per_solute_atom": 5.3}, "ground_state": {"method": "r²SCAN", "program": "dft", "energy_above_hull_meV_per_atom": 293, "magnetic_order": "ferromagnetic", "kind_of_order_is_decided_in_this_method": false}, "notes_on_the_results": {"notes": ["One atom of B took the place of one of N in a ferromagnetic supercell of 96 atoms that repeats every 10.1 Å, and the atoms were relaxed in the fixed cell. Each of two unlike sites was calculated.", "Its heat of solution on N2 is 0.44 eV, counted from α-rhombohedral B (space group R-3m). That is for the growth of the host that favours the solute most, with a chemical potential, counted from the element at 0 K, of −2.84 eV for N, in equilibrium with solid AlN from the Materials Project and solid AlTi₄N₃ from the Materials Project. It would be 1.13 eV on N1. At saturation the heat on N2 is 1.59 eV, with chemical potentials, counted from the elements at 0 K, of −1.15 eV for B and −2.84 eV for N, in equilibrium with solid AlN from the Materials Project, solid TiB₂ from the Materials Project and solid AlTi₄N₃ from the Materials Project. The higher that is, the less dissolves there. The other elements' sites weren't calculated, and may be cheaper. The host lies 293 meV per atom above its competing phases, which set the chemical potentials. Its own atoms' are on average that much higher, and one element's may be several times that, which would shift the heats.", "Relaxing moves the nearest atoms: 4 Al by under 0.01 Å on average; 2 Ti by 0.05 Å inwards on average. By the cell's stress and the host's bulk modulus, each atom of B would swell the crystal by 5.3 Å³, or 61% of a mean atom's volume. For the fixed cell's strain, 0.02 eV has been taken off its energy there. For so large a misfit, larger cells changed the heats by up to 0.2 eV in our tests. No moment was put on the solute.", "The remaining notes are on the crystal's structure and ground state.", "The magnetic order is undecided, since the lowest states are too close to rank with confidence. DFT often gives a metal weak moments that the real one lacks, so this one's may not be real."]}, "run_times": {"this_property": ["Choice of a supercell: 2 s on 16 vCPUs (AMD EPYC).", "r²SCAN single point, 6 runs (8 atoms, 2,304 k-points, spin-polarised): 57 to 65 s each on 4 vCPUs, summing to 6.1 min.", "r²SCAN single point, 2 runs (96 atoms, 192 k-points): 2.2 to 3.4 min each on 16 vCPUs (AMD EPYC).", "r²SCAN relaxation in a fixed cell, 8 runs (96 atoms, 3×3×3 k-mesh, spin-polarised): from 63 s (4 steps) to 2.0 min (6 steps) on 16 vCPUs (AMD EPYC), summing to 12 min.", "Together these used 5.2 vCPU-hours.", "Its runs, timed or not, include those on the perfect crystal, but not any shared ones behind its elements' energies and its competing phases."]}}